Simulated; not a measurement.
{"series": "surface segregation, as the crystal changes (dopant: Y; its sublattice: cation sites; face: (10-10); cover: none)", "what_changes": "the crystal", "about": "These values are gathered from the members' own records, and the series may have further members that aren't given here. A pair of members is compared in the methods that have both. The methods disagree on it if two put it in opposite orders, each by more than any stated margin, and it's otherwise too close to tell if one is within that margin. Signs are counted likewise. A percentage is null where the mean size is within the margin. Agreement between methods doesn't show that they're right.", "quantities": [{"quantity": "the segregation energy from a deep layer to the lowest site in the outermost layer of the atoms that it replaces, with any cover left in place, in eV", "methods_and_checks": ["Plane-wave PAW DFT on slabs in the DFT code, with no zero-point terms. The structures were relaxed with r²SCAN+rVV10, and any other method is a single point on those. This sort of step missed our check against measurements. Against 6 measured segregation enthalpies on Si(001) and Ge(001), r²SCAN+rVV10 was off by 0.29 eV on average (53% of their mean size), and too low in 4. On the same structures the error was 0.30 eV (53%) in HSE06-D3(BJ), 0.26 eV (47%) in rev-vdW-DF2, 0.28 eV (51%) in RPBE. Of 9 differences over 0.3 eV between those cases, r²SCAN+rVV10 had the right sign in 8, and was off by 0.39 eV (72%) on average. The references are all one laboratory's, from growth that may not have reached equilibrium, and no compound was checked. RPBE has no dispersion term, so can put a state that dispersion binds, as it does a large adsorbed molecule, far too high. The methods' agreement is therefore also counted without it. "], "members": [{"member": "AlN", "note": "Its own record lists a doubt.", "r²SCAN+rVV10": -2.38, "HSE06-D3(BJ)": -2.23, "rev-vdW-DF2": -2.28, "RPBE": -2.36, "ωB97M-V": -2.36}, {"member": "GaN", "r²SCAN+rVV10": -1.61, "HSE06-D3(BJ)": -1.42, "rev-vdW-DF2": -1.51, "RPBE": -1.52, "ωB97M-V": -1.6}, {"member": "InN", "r²SCAN+rVV10": -0.36, "HSE06-D3(BJ)": -0.24, "rev-vdW-DF2": -0.27, "RPBE": -0.25}], "agreement": {"margin": 0.03, "all methods but RPBE": {"on_each_member's_sign": {"agree": 3, "disagree": 0}, "on_each_pair's_order": {"agree": 3, "disagree": 0}}, "all methods": {"on_each_member's_sign": {"agree": 3, "disagree": 0}, "on_each_pair's_order": {"agree": 3, "disagree": 0}}, "HSE06-D3(BJ) against r²SCAN+rVV10": {"on_each_member's_sign": {"agree": 3, "disagree": 0}, "on_each_pair's_order": {"agree": 3, "disagree": 0}, "mean_difference": 0.153, "mean_absolute_difference_as_percent_of_the_mean_size": 10.6, "mean_absolute_difference_in_changes_between_members_as_percent_of_their_mean_size": 3.5}, "rev-vdW-DF2 against r²SCAN+rVV10": {"on_each_member's_sign": {"agree": 3, "disagree": 0}, "on_each_pair's_order": {"agree": 3, "disagree": 0}, "mean_difference": 0.0967, "mean_absolute_difference_as_percent_of_the_mean_size": 6.7, "mean_absolute_difference_in_changes_between_members_as_percent_of_their_mean_size": 0.5}, "ωB97M-V against r²SCAN+rVV10": {"on_each_member's_sign": {"agree": 2, "disagree": 0}, "on_each_pair's_order": {"agree": 1, "disagree": 0}, "mean_difference": 0.015, "mean_absolute_difference_as_percent_of_the_mean_size": 0.8, "mean_absolute_difference_in_changes_between_members_as_percent_of_their_mean_size": 1.3}, "RPBE against r²SCAN+rVV10": {"on_each_member's_sign": {"agree": 3, "disagree": 0}, "on_each_pair's_order": {"agree": 3, "disagree": 0}, "mean_difference": 0.0733, "mean_absolute_difference_as_percent_of_the_mean_size": 5.1, "mean_absolute_difference_in_changes_between_members_as_percent_of_their_mean_size": 4.5}}}, {"quantity": "the segregation energy from a deep layer to the lowest site in the second outermost layer of the atoms that it replaces, with any cover left in place, in eV", "methods_and_checks": ["Plane-wave PAW DFT on slabs in the DFT code, with no zero-point terms. The structures were relaxed with r²SCAN+rVV10, and any other method is a single point on those. This sort of step missed our check against measurements. Against 6 measured segregation enthalpies on Si(001) and Ge(001), r²SCAN+rVV10 was off by 0.29 eV on average (53% of their mean size), and too low in 4. On the same structures the error was 0.30 eV (53%) in HSE06-D3(BJ), 0.26 eV (47%) in rev-vdW-DF2, 0.28 eV (51%) in RPBE. Of 9 differences over 0.3 eV between those cases, r²SCAN+rVV10 had the right sign in 8, and was off by 0.39 eV (72%) on average. The references are all one laboratory's, from growth that may not have reached equilibrium, and no compound was checked. RPBE has no dispersion term, so can put a state that dispersion binds, as it does a large adsorbed molecule, far too high. The methods' agreement is therefore also counted without it. "], "members": [{"member": "AlN", "note": "Its own record lists a doubt.", "r²SCAN+rVV10": -0.39, "HSE06-D3(BJ)": -0.33, "rev-vdW-DF2": -0.37, "RPBE": -0.44, "ωB97M-V": -0.38}, {"member": "GaN", "r²SCAN+rVV10": -0.28, "HSE06-D3(BJ)": -0.2, "rev-vdW-DF2": -0.25, "RPBE": -0.25, "ωB97M-V": -0.26}, {"member": "InN", "r²SCAN+rVV10": -0.1, "HSE06-D3(BJ)": -0.06, "rev-vdW-DF2": -0.08, "RPBE": -0.04}], "agreement": {"margin": 0.03, "all methods but RPBE": {"on_each_member's_sign": {"agree": 3, "disagree": 0}, "on_each_pair's_order": {"agree": 3, "disagree": 0}}, "all methods": {"on_each_member's_sign": {"agree": 3, "disagree": 0}, "on_each_pair's_order": {"agree": 3, "disagree": 0}}, "HSE06-D3(BJ) against r²SCAN+rVV10": {"on_each_member's_sign": {"agree": 3, "disagree": 0}, "on_each_pair's_order": {"agree": 3, "disagree": 0}, "mean_difference": 0.06, "mean_absolute_difference_as_percent_of_the_mean_size": 23.4, "mean_absolute_difference_in_changes_between_members_as_percent_of_their_mean_size": 13.8}, "rev-vdW-DF2 against r²SCAN+rVV10": {"on_each_member's_sign": {"agree": 3, "disagree": 0}, "on_each_pair's_order": {"agree": 3, "disagree": 0}, "mean_difference": 0.0233, "mean_absolute_difference_as_percent_of_the_mean_size": 9.1, "mean_absolute_difference_in_changes_between_members_as_percent_of_their_mean_size": 3.4}, "ωB97M-V against r²SCAN+rVV10": {"on_each_member's_sign": {"agree": 2, "disagree": 0}, "on_each_pair's_order": {"agree": 1, "disagree": 0}, "mean_difference": 0.015, "mean_absolute_difference_as_percent_of_the_mean_size": 4.5, "mean_absolute_difference_in_changes_between_members_as_percent_of_their_mean_size": 9.1}, "RPBE against r²SCAN+rVV10": {"on_each_member's_sign": {"agree": 3, "disagree": 0}, "on_each_pair's_order": {"agree": 3, "disagree": 0}, "mean_difference": 0.0133, "mean_absolute_difference_as_percent_of_the_mean_size": 18.2, "mean_absolute_difference_in_changes_between_members_as_percent_of_their_mean_size": 37.9}}}]}